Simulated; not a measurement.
{"material": "amorphous SiO₂/largely crystalline HfO₂ with an oxide layer of 50% Ge and 50% La", "family": "dipole layers between amorphous silica and largely crystalline hafnia", "design": {"dopant": "Ge", "codopant": "La", "share": 50}, "added_cations_1e14_per_cm2": {"Ge": 3.63, "La": 3.63}, "method": "Learned potentials made this structure. NEP89 quenched the two films, and PET-MAD relaxed them, and then, with every mass set to 25 u, melted the middle of the stack at 5000 K, held it at 3200 K for 4.5 ps, cooled it to 1400 K in 9 ps and then to 100 K, and relaxed it. r²SCAN at 500 eV (PAW, Γ point, dipole correction) then relaxed it for up to 12 steps, towards 0.12 eV/Å. Atoms tagged 0 stayed where the potentials put them, and those tagged 2 moved as one body. The undoped stacks' and crystalline oxides' values were calculated beforehand in the DFT code, with the same PAW files. A threshold shift is the vacuum step of a blank, which is the same stack with a layer of HfO₂, less this stack's.", "check_against_measurements": "This method missed its check: for six elements, differences between mean shifts were 0.32 V off, where 0.25 was allowed and predicting no change gives 0.44. That supports a large change's direction, and not its size. The other quantities are unchecked. No measured shift was compared for Ge.", "limits": "There is no silicon channel, gate metal or fixed charge, and the layer was put at the interface by hand. The potentials have no explicit long-range electrostatics. PET-MAD's energies favour large dipoles more than r²SCAN's do, so it probably exaggerates differences between layers. The slab's free faces can set its gap. The melt's height is fixed by an assumed volume for each oxide, which the added thickness mostly repeats.", "note": "This is one small glass. Its step scatters from glass to glass by 0.6 to 1.2 V, depending on the layer, so only the mean of many is a prediction. A state's shares are as the DFT code divides it among the atoms, and another division would give other shares.", "zero_of_the_shifts": "The blank only adds HfO₂ to HfO₂, which should shift nothing, yet its vacuum step lies 0.26 ± 0.05 V from that of the stack with no layer, for an unknown cause. So the zero of these shifts is unsure by about that much, and those from the blank were mostly more negative than the measured ones.", "threshold_shift_of_all_cells_V": {"mean": -0.325, "standard_error": 0.071, "cells": 128, "mean_from_the_stack_with_no_layer": -0.06}, "r2SCAN": {"vacuum_step_hafnia_less_silica_eV": -0.776, "slab_gap_eV": 3.599, "highest_filled_state_shares": {"O": 0.9, "Si": 0.01, "Hf": 0.04, "La": 0.05, "Ge": 0.0}, "lowest_empty_state_shares": {"O": 0.55, "Si": 0.45, "Hf": 0.0, "La": 0.0, "Ge": 0.0}, "threshold_shift_V": -0.744, "largest_force_left_eV_per_angstrom": 0.257, "dopants": {"Ge": {"effective_coordination_number": 3.9, "oxygen_bond_angstrom": 1.762, "share_of_its_oxygens_on_Si": 0.19, "share_of_its_oxygens_on_Hf": 0.56}, "La": {"effective_coordination_number": 5.09, "oxygen_bond_angstrom": 2.412, "share_of_its_oxygens_on_Si": 0.32, "share_of_its_oxygens_on_Hf": 0.47}}, "Si_O_Si_bridges": 45, "oxygens_on_one_Si": 6, "O_O_bonds": 0}, "structure_from_the_learned_potentials": {"cell_angstrom": [10.5, 10.5, 30.0], "elements": "O Si O Si O O O Si O O Si Si O O Si Si O Si O Si O O O O O O Si O O Si Si O Si O O O O O O O O O Si O Si Si Si Si O O O O O O O O Si Si O O O O Si Si O O Si O O O O Si O O Hf O Hf O O O O O O O Hf Hf O Hf O O O O O O O O O O O Hf O Hf O O O Hf Hf O Hf O Hf O O O O Hf O O O O O Hf Hf Hf O Hf O Hf O O O O O Hf Hf O Hf Hf Hf O Hf O Hf O O La O O O La Ge O O La O Ge O O O O O Ge O Ge O La", "tags": "1001101011100111000101100011100111001000000110010111100010001011001111101211211111111112221221112222222121112221222121212221111122212112222111221111111111111111111111", "positions_angstrom": [[4.204, 3.125, 14.945], [8.084, 5.656, 6.907], [2.458, 1.23, 8.103], [0.837, 1.369, 12.316], [4.234, 6.3, 10.233], [4.621, 7.228, 5.812], [1.379, 4.91, 12.272], [8.967, 0.831, 7.491], [5.784, 6.47, 12.316], [6.534, 8.7, 11.286], [2.431, 3.805, 11.685], [7.81, 8.662, 7.108], [7.625, 8.585, 8.741], [8.153, 6.706, 10.873], [4.957, 5.461, 11.376], [7.11, 9.446, 9.968], [8.011, 5.58, 8.535], [2.859, 3.557, 6.074], [8.404, 7.239, 6.58], [9.215, 6.371, 13.775], [5.014, 1.647, 7.549], [2.337, 7.047, 13.836], [10.246, 2.588, 12.436], [6.356, 9.006, 6.476], [0.539, 3.223, 8.271], [4.599, 8.04, 8.275], [6.33, 2.938, 11.36], [9.415, 4.48, 10.637], [7.943, 7.338, 13.384], [5.016, 5.669, 6.226], [3.93, 6.607, 8.701], [8.717, 9.784, 10.59], [1.251, 7.377, 9.57], [2.209, 2.371, 12.461], [9.648, 1.973, 6.542], [4.716, 5.544, 7.804], [0.638, 0.481, 10.995], [10.43, 6.488, 9.259], [6.643, 5.344, 6.142], [5.637, 10.237, 9.065], [2.336, 6.854, 8.459], [2.965, 3.714, 7.685], [6.07, 1.26, 8.696], [7.827, 2.841, 11.913], [7.122, 7.322, 11.967], [10.417, 3.417, 6.752], [4.815, 8.59, 6.746], [1.467, 6.562, 12.591], [9.85, 0.458, 8.785], [10.433, 7.043, 12.938], [9.576, 6.561, 15.37], [2.342, 3.289, 10.147], [1.757, 7.198, 11.108], [3.967, 4.629, 5.479], [7.546, 1.38, 8.049], [0.984, 8.976, 9.351], [5.46, 2.31, 14.156], [3.644, 0.997, 6.961], [3.87, 9.921, 6.531], [9.304, 4.615, 6.522], [6.07, 4.438, 10.831], [1.226, 3.705, 5.77], [9.012, 5.827, 9.803], [9.164, 3.732, 12.061], [8.76, 9.914, 6.703], [3.258, 1.998, 5.714], [10.286, 10.038, 9.98], [5.36, 2.432, 12.542], [6.048, 2.059, 10.066], [9.029, 4.828, 13.274], [0.977, 0.459, 13.595], [2.073, 2.758, 8.637], [0.299, 5.501, 18.279], [3.216, 9.014, 22.699], [8.331, 3.604, 18.617], [6.687, 7.66, 18.865], [1.464, 7.9, 22.985], [8.464, 7.583, 20.86], [1.448, 10.326, 20.591], [3.175, 4.893, 18.608], [8.61, 10.36, 20.334], [4.877, 9.396, 16.982], [6.67, 2.641, 19.148], [5.896, 4.285, 17.402], [3.16, 0.994, 20.451], [3.256, 6.227, 20.279], [4.92, 10.328, 20.585], [10.215, 10.487, 24.088], [8.464, 4.085, 24.514], [4.962, 4.084, 24.521], [3.282, 7.657, 18.824], [8.466, 1.279, 24.463], [1.467, 9.338, 24.512], [4.954, 7.596, 20.824], [0.21, 0.262, 18.508], [3.043, 2.374, 18.955], [10.214, 9.014, 22.698], [8.463, 9.336, 24.514], [4.964, 6.527, 24.464], [3.216, 5.234, 24.09], [10.212, 1.237, 22.503], [3.216, 10.484, 24.09], [1.461, 6.528, 24.457], [8.415, 2.292, 20.945], [1.46, 1.28, 24.46], [10.201, 1.163, 20.444], [10.25, 6.414, 20.27], [10.177, 7.991, 18.994], [6.715, 10.485, 24.09], [3.217, 3.764, 22.699], [8.463, 2.649, 22.988], [6.664, 10.236, 18.797], [6.71, 3.765, 22.7], [3.216, 1.238, 22.508], [4.965, 9.335, 24.517], [1.501, 3.706, 19.103], [6.709, 6.488, 22.508], [4.876, 2.36, 20.822], [6.712, 9.016, 22.698], [1.486, 2.403, 20.87], [10.214, 6.487, 22.504], [8.463, 7.9, 22.988], [6.713, 5.233, 24.092], [1.509, 8.943, 19.002], [5.151, 5.094, 20.182], [8.353, 8.93, 18.898], [8.54, 1.765, 17.643], [5.002, 8.947, 19.107], [1.467, 4.086, 24.514], [3.216, 6.488, 22.506], [4.968, 1.278, 24.466], [6.623, 3.354, 14.766], [8.466, 6.526, 24.458], [4.786, 3.426, 18.904], [6.731, 6.365, 20.43], [10.216, 3.762, 22.699], [4.964, 7.897, 22.989], [1.466, 2.649, 22.986], [10.215, 5.234, 24.087], [1.515, 7.627, 20.721], [6.75, 1.075, 20.42], [4.862, 5.883, 15.385], [4.964, 2.647, 22.99], [6.713, 1.239, 22.506], [0.959, 2.76, 17.235], [6.951, 0.42, 16.462], [8.643, 9.33, 16.98], [8.38, 5.238, 19.863], [3.196, 10.251, 18.68], [0.245, 9.333, 15.293], [3.828, 0.338, 17.054], [5.686, 0.815, 14.601], [10.199, 1.012, 15.664], [2.918, 6.694, 16.141], [1.426, 5.149, 20.553], [5.488, 4.344, 15.718], [3.822, 4.54, 12.068], [2.542, 0.53, 15.948], [4.933, 1.656, 17.386], [1.247, 4.952, 15.725], [10.102, 2.916, 19.294], [10.254, 5.312, 16.56], [1.493, 8.485, 16.938], [10.235, 1.479, 17.324], [8.832, 4.366, 16.833], [1.775, 2.481, 15.045]]}, "structure_after_r2SCAN": {"cell_angstrom": [10.5, 10.5, 30.0], "elements": "O Si O Si O O O Si O O Si Si O O Si Si O Si O Si O O O O O O Si O O Si Si O Si O O O O O O O O O Si O Si Si Si Si O O O O O O O O Si Si O O O O Si Si O O Si O O O O Si O O Hf O Hf O O O O O O O Hf Hf O Hf O O O O O O O O O O O Hf O Hf O O O Hf Hf O Hf O Hf O O O O Hf O O O O O Hf Hf Hf O Hf O Hf O O O O O Hf Hf O Hf Hf Hf O Hf O Hf O O La O O O La Ge O O La O Ge O O O O O Ge O Ge O La", "tags": "1001101011100111000101100011100111001000000110010111100010001011001111101211211111111112221221112222222121112221222121212221111122212112222111221111111111111111111111", "positions_angstrom": [[4.273, 2.734, 14.927], [8.084, 5.656, 6.907], [2.458, 1.23, 8.103], [0.799, 1.375, 12.297], [4.203, 6.246, 10.226], [4.621, 7.228, 5.812], [1.295, 4.823, 12.137], [8.967, 0.831, 7.491], [5.691, 6.526, 12.324], [6.553, 8.697, 11.297], [2.415, 3.743, 11.684], [7.81, 8.662, 7.108], [7.625, 8.585, 8.741], [8.126, 6.68, 10.874], [4.908, 5.454, 11.421], [7.127, 9.438, 9.979], [8.011, 5.58, 8.535], [2.859, 3.557, 6.074], [8.404, 7.239, 6.58], [9.068, 6.133, 13.725], [5.014, 1.647, 7.549], [2.18, 6.869, 13.828], [10.197, 2.547, 12.263], [6.356, 9.006, 6.476], [0.539, 3.223, 8.271], [4.599, 8.04, 8.275], [6.255, 2.895, 11.306], [9.368, 4.424, 10.522], [7.878, 7.226, 13.401], [5.016, 5.669, 6.226], [3.93, 6.607, 8.701], [8.732, 9.764, 10.585], [1.245, 7.377, 9.568], [2.179, 2.335, 12.488], [9.648, 1.973, 6.542], [4.716, 5.544, 7.804], [0.673, 0.412, 11.016], [10.43, 6.488, 9.259], [6.643, 5.344, 6.142], [5.637, 10.237, 9.065], [2.336, 6.854, 8.459], [2.965, 3.714, 7.685], [6.07, 1.26, 8.696], [7.787, 2.648, 11.693], [7.082, 7.291, 11.968], [10.417, 3.417, 6.752], [4.815, 8.59, 6.746], [1.364, 6.416, 12.537], [9.85, 0.458, 8.785], [10.314, 6.851, 12.929], [9.43, 6.05, 15.3], [2.373, 3.22, 10.151], [1.686, 7.192, 11.129], [3.967, 4.629, 5.479], [7.546, 1.38, 8.049], [0.984, 8.976, 9.351], [5.557, 2.063, 14.037], [3.644, 0.997, 6.961], [3.87, 9.921, 6.531], [9.304, 4.615, 6.522], [6.076, 4.457, 10.959], [1.226, 3.705, 5.77], [9.004, 5.826, 9.793], [9.063, 3.611, 11.89], [8.76, 9.914, 6.703], [3.258, 1.998, 5.714], [10.294, 10.032, 9.974], [5.297, 2.302, 12.443], [5.871, 2.19, 9.945], [8.811, 4.672, 13.091], [0.868, 0.523, 13.626], [2.073, 2.758, 8.637], [-0.046, 4.722, 18.103], [2.721, 8.066, 22.506], [7.807, 2.787, 18.219], [6.128, 6.704, 18.733], [0.969, 6.952, 22.791], [7.961, 6.631, 20.677], [0.956, 9.437, 20.392], [2.744, 4.011, 18.334], [8.131, 9.488, 20.112], [4.366, 8.449, 16.796], [6.239, 1.722, 18.977], [5.784, 3.491, 17.375], [2.652, 0.114, 20.258], [2.765, 5.302, 20.098], [4.404, 9.423, 20.459], [9.719, 9.539, 23.894], [7.968, 3.137, 24.32], [4.467, 3.136, 24.328], [2.791, 6.774, 18.672], [7.971, 0.331, 24.269], [0.971, 8.391, 24.318], [4.444, 6.665, 20.66], [-0.261, -0.542, 18.3], [2.564, 1.505, 18.732], [9.718, 8.067, 22.505], [7.968, 8.389, 24.32], [4.468, 5.579, 24.27], [2.72, 4.286, 23.896], [9.716, 0.289, 22.31], [2.721, 9.536, 23.897], [0.966, 5.581, 24.263], [7.948, 1.374, 20.778], [0.965, 0.332, 24.267], [9.691, 0.332, 20.212], [9.786, 5.506, 20.072], [9.685, 7.126, 18.847], [6.219, 9.537, 23.896], [2.721, 2.817, 22.505], [7.967, 1.701, 22.794], [6.135, 9.317, 18.648], [6.215, 2.818, 22.507], [2.721, 0.29, 22.314], [4.469, 8.388, 24.324], [0.993, 2.812, 18.868], [6.214, 5.54, 22.314], [4.377, 1.463, 20.597], [6.216, 8.068, 22.504], [0.984, 1.504, 20.648], [9.718, 5.539, 22.31], [7.968, 6.952, 22.794], [6.217, 4.286, 23.898], [0.973, 8.095, 18.822], [4.637, 4.163, 20.022], [7.796, 7.959, 18.793], [8.064, 0.977, 17.254], [4.513, 8.038, 19.017], [0.972, 3.139, 24.32], [2.72, 5.54, 22.313], [4.472, 0.33, 24.272], [6.615, 3.23, 14.561], [7.97, 5.578, 24.264], [4.362, 2.508, 18.733], [6.253, 5.38, 20.241], [9.72, 2.815, 22.505], [4.469, 6.95, 22.795], [0.97, 1.701, 22.793], [9.72, 4.287, 23.893], [1.028, 6.7, 20.537], [6.295, 0.164, 20.227], [4.788, 5.492, 15.608], [4.468, 1.7, 22.797], [6.217, 0.292, 22.312], [0.447, 1.842, 16.91], [6.591, -0.668, 16.184], [7.965, 8.265, 16.926], [7.91, 4.335, 19.596], [2.734, 9.384, 18.522], [0.592, 8.788, 14.79], [3.424, -0.555, 16.951], [5.881, 0.558, 14.343], [9.526, -0.305, 15.472], [2.678, 6.053, 16.255], [0.976, 4.209, 20.35], [5.5, 3.966, 15.718], [3.773, 4.521, 12.102], [2.255, -0.256, 15.726], [4.487, 0.812, 17.16], [0.987, 4.276, 15.605], [9.586, 2.096, 19.038], [9.943, 4.656, 16.375], [1.164, 7.763, 16.78], [9.744, 0.522, 16.968], [8.499, 3.734, 16.566], [1.966, 2.038, 15.152]]}, "run_times": ["melt and quench of 2 cells with the learned potential PET-MAD, 64 runs (166 atoms): 2,904 to 7,029 s each on 4 vCPUs (AMD EPYC, Intel Xeon).", "r²SCAN relaxation, 128 runs (166 atoms): 100 to 1,535 s each on 16 vCPUs (AMD EPYC, Intel Xeon).", "HSE06 single point, 4 runs (166 atoms): 404 to 807 s each on 16 vCPUs (AMD EPYC, Intel Xeon)."]}